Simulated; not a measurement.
{"film": "amorphous In–Ga–Zn oxide (In:Ga:Zn = 1:2:1)", "defect": "an oxygen vacancy", "method": "Plane-wave PAW DFT in VASP 6.6.1, with the potentials In_d, Ga_d_GW, Zn, O and H, at 450 eV, in a periodic amorphous cell of about 72 metal atoms, made self-consistent at the one k-point (¼, ¼, ¼). Each run begins with a rough one in PBEsol, which in a charged cell gives a BRMIX warning, as it starts from neutral atoms. Every run is a single point at a structure that r²SCAN relaxed in our DFT code, in a cell that a learned potential had quenched. A defect's structure is a minimum from a search about one site. It needn't be the lowest there, nor its charge the stable one. The cell has one defect for about 100 O, and a uniform background cancels any charge. Its O are matched to the perfect film's by the least movement, which also names any vacant site, and a distance from the defect is from the nearest of that site and its H. r²SCAN and LAK are meta-GGAs, and HSE06 is a screened hybrid. A shift is a core electron's binding energy, as XPS sees it, less its element's mean in the perfect cell. An initial-state shift has no hole, and is that of the depth of r²SCAN's 1s level, for the metals too. A shift with the hole comes from the cost in total energy of taking an electron from one atom's O 1s, In 3d, Ga 2p or Zn 2p shell and out of the cell, while the valence electrons relax, without spin, and the atoms and the other core electrons are held. That cost less the 1s level's depth is set against its mean over eight O, or two atoms of that metal, drawn at random from the perfect cell, and the difference is added to the initial-state shift. A defect's cell is aligned with the perfect one on the levels of the half of the atoms that lie furthest from the defect. The atoms described are any hydroxyl's O, the nearest metal to any H on metal and, where electrons are trapped, the nearby metal or pair of metals whose spheres gain most s electrons in r²SCAN. Beside an H, those must also match the metals that hold the electrons in our DFT code. If that leaves no O or no metal, the most changed one is added, which is that within 4 Å whose 1s level the defect moves most, up or down. In, Ga and Zn count as bonded to O within 2.65, 2.35 and 2.5 Å, and to H within 2.45, 2.2 and 2.25, and H to O within 1.3.", "film's_making": "The film is modelled by 8 cubic, periodic and stoichiometric cells of 171 atoms, with no surface and no hydrogen of their own. A learned potential cooled each from a melt, at 10 K/ps from 1,900 to 700 K, at no pressure. r²SCAN relaxed the cells to zero pressure, though a cube keeps a shear stress of about 1 GPa, and aged them: it put a vacancy (neutral, and +2) or a proton at each O, or a hydride beside each metal atom, relaxed, undid that and relaxed again, and kept any form that was over 0.04 eV lower with no O–O or metal–metal bond. A wider search can still find lower ones. A sputtered or ALD film isn't made so, and its structure may differ.", "known_errors": "An initial-state shift can have the wrong sign beside a defect: in our first 450 or so defects, r²SCAN's hole added 0.4 to 1.0 eV at a hydroxyl, and took 0.3 to 1.0 eV from a metal with trapped electrons, 0.2 ± 0.1 from a hydride's metal and 0.1 ± 0.2 from an O beside a vacancy. Beside a charged defect that was alone, with no free carriers, the shifts would be roughly 0.2 eV higher for each positive charge and lower for each negative one, which can be 100% of them, and that isn't added. The few drawn atoms leave the zero of the shifts with a hole unsure by about 0.04 eV, or 8% of a shift of 0.5 eV. In five defects' cells, a cutoff of 600 eV or four k-points moved r²SCAN's shifts by at most 0.01 eV, or 2% of their mean size. Between gases, such shifts were within about 5% of those of PySCF with all electrons, though each metal had only two or three gases. No larger cell was tried, and no second code has repeated a film.", "lab_check": "Against hydroxyls' measured O 1s shifts in eight crystalline hydroxides and oxyhydroxides, r²SCAN's were 14% (0.16 eV) off on average, mostly too small, which passes our bar of 25%. LAK's and HSE06's were 12% off. In amorphous InGaZnO₄, ZnGa₂O₄ and ZnAl₂O₄, seven separations of O 1s from a metal's line, less the same in that metal's own oxide, were 92% (0.23 eV) off in r²SCAN, which misses that bar, though the sources themselves scatter by 0.1 to 0.3 eV. The shifts of metal–metal bonds in GaSe and InSe had the right sign and were 33% too small, but are too few for a test. No shift at a vacancy or a hydride was checked.", "series": "XPS shifts: oxygen vacancies in amorphous In–Ga–Zn oxide (In:Ga:Zn = 1:2:1)", "cell": {"name": "cell 5, site 161", "atoms_with_no_defect": "In18 Ga36 Zn18 O99", "side_Å": 13.03, "film's_density_g/cm³": 5.66}, "charge": "0", "metals_about_the_vacant_site_in_the_perfect_film": "InGaZn", "atoms_within_4_Å_of_the_defect_or_described_below,_by_their_numbers_in_this_cell,_xyz_in_Å": "the vacant site: 0.00 0.00 0.00; Ga 31: -1.33 1.05 0.04; In 16: 1.12 0.49 -1.30; Zn 65: 1.11 -0.47 1.49; O 88: -0.39 -0.84 2.54; O 153: -2.64 0.30 -1.00; O 149: -1.74 1.66 1.80; O 144: 2.80 0.39 1.22; O 77: -1.20 2.88 -0.43; O 112: 0.38 1.94 -2.54; O 110: 2.27 -2.06 1.88; O 109: 1.79 -0.57 -3.07; Ga 27: -1.81 -1.97 2.54; O 163: 3.18 1.16 -1.68; O 82: -1.48 -3.31 1.36; In 4: -1.25 0.63 3.73", "about_this_form": ["The perfect film here is a lower form of the cell, to which the search for this defect led, though the drawn atoms are the first form's."], "atoms": [{"line": "O 1s of atom 88", "is": "the most changed O within 4 Å", "neighbours_(and_how_many_O_each_metal_has)": "Ga at 1.81 Å (4 O), Zn at 1.87 Å (3 O), In at 2.08 Å (5 O)", "from_the_defect_Å": 2.71, "in_the_perfect_film": "Ga at 1.80 Å (4 O), Zn at 1.89 Å (4 O), In at 2.05 Å (5 O)", "moved_from_there_Å": 0.33, "initial-state_shift_in_r²SCAN_eV": -0.27, "of_which_the_change_from_the_perfect_film_eV": 0.29, "shift_with_the_hole_eV": {"r²SCAN": -0.31, "LAK": -0.34, "HSE06": -0.31}}, {"line": "In 3d of atom 16", "is": "a metal with a share of the trapped electrons", "neighbours": "O at 2.04, 2.17 and 2.20 Å; nearest metal Ga at 2.85 Å", "from_the_defect_Å": 1.79, "in_the_perfect_film": "O at 2.03, 2.05, 2.10, 2.16 and 2.51 Å; nearest metal Ga at 2.85 Å", "moved_from_there_Å": 0.35, "s_electrons_gained_in_r²SCAN": 0.13, "initial-state_shift_in_r²SCAN_eV": 0.4, "of_which_the_change_from_the_perfect_film_eV": 0.32, "shift_with_the_hole_eV": {"r²SCAN": -0.18, "LAK": -0.19, "HSE06": -0.16}}, {"line": "Ga 2p of atom 31", "is": "a metal with a share of the trapped electrons", "neighbours": "O at 1.84, 1.89 and 1.91 Å; nearest metal In at 2.85 Å", "from_the_defect_Å": 1.7, "in_the_perfect_film": "O at 1.83, 1.83, 1.88 and 1.90 Å; nearest metal Zn at 3.07 Å", "moved_from_there_Å": 0.19, "s_electrons_gained_in_r²SCAN": 0.05, "initial-state_shift_in_r²SCAN_eV": 0.5, "of_which_the_change_from_the_perfect_film_eV": 0.62, "shift_with_the_hole_eV": {"r²SCAN": -0.12, "LAK": -0.13, "HSE06": -0.11}}], "other_atoms_within_4_Å": {"columns": "the atom (and its neighbours), its distance from the defect in Å, its initial-state shift in r²SCAN, and the change in that from the perfect film, in eV", "rows": ["Zn 65 (3 O, was 4 O) 1.91 0.58 0.91", "O 153 (Ga2Zn) 2.84 -0.26 0.11", "O 149 (In3Ga) 3.01 0.17 0.11", "O 144 (GaZn2, was InGaZn2) 3.08 -0.50 -0.18", "O 77 (InGa2) 3.14 -0.21 0.07", "O 112 (InGaZn) 3.22 -0.72 -0.11", "O 110 (Ga2Zn) 3.59 -0.22 0.01", "O 109 (InGaZn) 3.60 -0.35 -0.02", "Ga 27 (4 O) 3.69 -0.18 0.15", "O 163 (InGa2Zn) 3.78 -0.40 -0.07", "O 82 (Ga3) 3.87 0.19 0.02", "In 4 (5 O) 3.99 0.25 0.12"]}, "initial-state_shifts_in_r²SCAN_of_the_cell's_98_O": {"mean_change_from_the_perfect_film_of_the_10_within_4_Å_eV": 0.02, "greatest_eV": {"here": 0.93, "at_the_same_sites_in_the_perfect_film": 0.94}, "number_over_+0.8_eV": {"here": 3, "at_the_same_sites_in_the_perfect_film": 3}}, "mean_seconds_for_one_hole_on_16_vCPUs,_with_the_last_two_starting_from_r²SCAN's_orbitals": {"the start in PBEsol": 279, "r²SCAN": 553, "LAK": 579, "HSE06": 2807}, "run_times": ["r²SCAN ground state, with core levels and field gradients, in VASP, 2 runs (170 to 171 atoms): 841 to 909 s each on 16 vCPUs (AMD EPYC).", "single points with a core hole in r²SCAN, then LAK, then HSE06, in VASP, 3 runs (170 atoms): 2,658 to 5,435 s each on 16 vCPUs (AMD EPYC, Intel Xeon).", "LAK ground state, with core levels and field gradients, in VASP (170 atoms): 1,046 s on 16 vCPUs (Intel Xeon).", "HSE06 ground state, with core levels and field gradients, in VASP (170 atoms): 2,639 s on 16 vCPUs (AMD EPYC)."]}